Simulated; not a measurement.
{"formula": "PbLa2F8", "space_group": "C2/m", "property": "Bader charges", "method": {"name": "r²SCAN, with Bader's analysis of the density", "program": "our DFT code", "known_error": "In our tests on over 100 crystals, our DFT code's and VASP's mean charges of an element differed by 0.01 e in the median, and by about 0.3 e at most, in perchlorates, where our DFT code's match a calculation with all the electrons."}, "notes": ["A Bader charge is not an oxidation state: in a salt it's usually smaller, and in an alloy it also counts how the atoms share the space.", "Our own script averages the atoms' charges, and gives any maximum of the density on a bond between two like atoms of a non-metal or metalloid to those atoms.", "The values leave out spin–orbit coupling.", "The remaining notes are on the crystal's structure and ground state.", "Without spin–orbit coupling, the gap in r²SCAN of a halide of Tl or Pb is typically about 10% too narrow.", "With spin–orbit coupling a gap in r²SCAN is usually too narrow, so it needn't be nearer the real one than the gap without."], "structure": {"cell": {"a": 14.453, "b": 4.025, "c": 5.911, "beta": 112.4}, "sites": [["Pb", "2a", 0, 0, 0], ["La", "4i", 0.3281, 0, 0.3262], ["F", "4i", 0.0995, 0, 0.4555], ["F", "4i", 0.176, 0, 0.9542], ["F", "4i", 0.2927, 0, 0.688], ["F", "4i", 0.4735, 0, 0.229]], "relaxed_in": "r²SCAN", "starting_structure": "a calculated one from the Materials Project"}, "values": {"mean_charges_e": {"Pb": 1.65, "La": 2.39, "F": -0.8}, "mean_basin_volumes_Å3": {"Pb": 20.0, "La": 17.1, "F": 13.1}}, "ground_state": {"method": "r²SCAN", "program": "our DFT code", "energy_above_hull_meV_per_atom": 22, "magnetic_order": "none"}, "notes_on_the_results": {"notes": ["The remaining notes are on the crystal's structure and ground state.", "The crystal's relaxation began in space group P1 with 11 atoms in the primitive cell, and ended within 0.03 Å of the higher symmetry of space group C2/m."]}, "run_times": {"this_property": ["Our DFT code, r²SCAN single point with Bader charges (11 atoms, 243 k-points): 36 s on 4 vCPUs (Intel Xeon)."]}}